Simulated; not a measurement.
{"film": "Ir", "face": "Ir(111)", "precursor": "IrCl(CO)3", "co_reactants": ["O3"], "about": "A calculated cycle of thermal atomic layer deposition (ALD), in growth on one face of the film itself, so it says nothing of nucleation on another material. Its values are calculated, and use a measurement only where they say so. The precursor and the process may never have been tried, and volatility wasn't calculated. * marks an adsorbed species, (g) a gas and (s) a solid. Formulas show which atoms are joined, and no multiple bonds.", "caveat": "In rev-vdW-DF2's tests of this slab with Cl, CO and an adatom, a finer k-mesh than the energies' moved an energy of adsorption by up to 0.02 eV (1.0%), a wider cell (where the site was the same) by 0.05 eV (2.3%), and more held layers by 0.06 eV (2.9%), where the percentages are of those energies' mean size.", "series": ["Thermal ALD on Ir(111) with O3, in which the metal's precursor changes", "Thermal ALD on Ir(111) from IrCl(CO)3, in which the co-reactant changes", "Thermal ALD from IrCl(CO)3 and O3, in which the film or its face changes"], "conditions": "IrCl(CO)3 at 10 Pa for 2 s, then O3 at 100 Pa for 10 s, each followed by 5 s in vacuum.", "method": {"slab": "The slab was cut from the crystal at rev-vdW-DF2's lattice (a = 3.859 Å), and is 11.1 Å thick, with its lowest 67% of atoms held.", "dft": "Plane-wave PAW DFT in our DFT code. Each adsorbed fragment and each step was calculated alone on a slab about 11 to 14 Å wide. Learned potentials proposed poses and paths, and rev-vdW-DF2 gave the structures and the adsorbates' harmonic vibrations. r²SCAN+rVV10, optB88-vdW and RPBE are single points on those. optB88-vdW is close kin to rev-vdW-DF2, so their agreement shows little. RPBE has no dispersion, and can leave a molecule unbound on those structures, which acts as a false barrier to its landing, so its kinetics means little for bulky precursors.", "network": "The steps were listed by rule: the loss of each ligand, the scissions of small fragments, chosen transfers of H and of ligands, and the ways to volatile products. A step outside that list may be faster. A metal complex or silane that any of our cycles doses is taken only in the pose in which it lands, even where a step makes it on the face. Some have a form that is lower by 0.2 to about 2 eV, so such a step can be far too slow. No step here joins C* to C2*, which can matter. ", "rates": "Harmonic transition-state theory, on the adsorbates' own modes less a saddle's lowest, with those under 50 cm⁻¹ raised to that, and ideal gases with their full entropy. There's no tunnelling, and equivalent paths count once. Diffusion and a molecule's landing in its adsorbed state are assumed to have no barrier. An atom joins or leaves a solid, with no barrier, as a bare adatom. On a flat face a lone one usually lies well above the solid, so the last ligand may leave more easily at a real step or island. A metal atom can also do so with one of the face's O, as at a kink, and in a further run with one halogen. Either can give etching, which may or may not be real. Where DFT's layers of a compound film's own elements, or of Al or Zn, gather into islands, atoms also pass straight between those and the solids, which can speed etching as well as growth, though a step's values are a lone adatom's. Other atoms first have to leave theirs.", "simulation": "Our own mean-field rate equations, with 15 sites a nm² and nothing fitted to measurements, ran from the clean face for up to 100 cycles. Residues can go on building up for thousands, so even a growth that isn't marked as still changing may later fall, or stop. By-products never return, one with a metal, Si or B but no C or H leaves no faster than its vapour pressure in that functional allows (where it isn't also a reactant, and the calculated solids and 100 Pa of O2 can make it up; RPBE's is often many powers of ten above the others', and can give false etching), and the face keeps its structure. In a cycle, residues stay on top and block the face, and a solid that their chemical potentials favour is only noted. The precursor was also run by itself, on the steps that all its cycles on this face share, and once more with its metal's carbides, nitrides, oxides and phosphides free to grow and one atomic layer of the film within reach. Any carbon of its own can also become graphite, with no barrier, in a third such run, and in no other. In those three its own O, and its N except on a nitride, are crowded as its other fragments are. No other solid has a surface of its own, so the model can miss the growth of an oxide that ends a real window. The cycles ended sooner only where they repeated exactly, or were very slow to integrate. Any others are marked as still changing if their deposit varied by over 5% plus 0.005 atoms a nm² in the last 30, unless they swing. A swing's mean can depend on the time steps. Bare foreign adatoms that are under 1e-20 a site name no solid, unless the face also holds islands of them, or bare carbon chains. A gas whose solids weren't calculated is assumed to have another halide's vapour pressure: IrCl3 takes IrI3's. In rev-vdW-DF2 at 300 °C, 37 pairs of one metal's like chlorides, bromides and iodides, of which at least one was under 100 Pa, differed by a mean 0.8 powers of ten (6% of the free energy of vaporisation), and Mo's and Rh's fluorides by up to 4.", "crowding": "A fragment's binding weakens as in DFT's layers of it, or of one with the same two or more atoms other than H, and steeply beyond the densest, which a small cell can make too sharp for a large ligand. Any other, and NH3, is raised by the layer's spreading pressure times its van der Waals footprint, and if it's volatile by at most its binding. Any attraction in DFT's layers is left out, unless single atoms gather into islands. A gas with a calculated vapour pressure counts as volatile above 1e-4 Pa, a sharp switch that can itself start or stop the growth. Only this cycle's own layers lend their curves, so another cycle on this face may crowd the same fragment differently. A molecule that may lie on top of the layer takes almost no room, so one that evaporates slowly can pile up past a layer. A metal complex's saddle is raised as its reactants are, and any other by the mean of its two sides. There are no hydrogen bonds between unlike species, so NH3 and H2O are hindered too much. In 5678 of our rev-vdW-DF2 calculations of a fragment or a saddle in a layer of another, made after this rule was chosen, the mean rise was 0.52 eV, and 0.80 eV by this rule, whose mean error was 0.50 eV (77% of the rises' mean size). 40% of those layers were of O, CO, Cl or F, and 75% on pure metals. A full layer can jam, since a step's products need their whole size in it, which can give a false lack of growth. Growth can be very sensitive to those sizes: making one residue 7% smaller cut one cycle's a hundredfold, and giving fragments that differ only in H their own sizes, in place of one, moved some onsets by over 200 K, in several functionals alike. The model also assumes that H crowds only H, that bare metal atoms crowd only each other, that a co-reactant's own O, N, halogen, Si, B, Al or Zn species crowd only each other (but for O beside a halide or oxide precursor), and that all the rest crowd each other. In DFT's layers those groups do crowd each other. The assumption stands in for a real layer's defects and for reactions on top of it, so the groups' amounts can add up to more than a real face holds. One further run has a single group."}, "checks_against_measurements": ["This model missed our pass mark against published processes (70% of each outcome right, and temperatures within 50 K, better than guessing their median and 75% in order). So did an earlier version, whose cases guided its changes. It ran at its own doses, on flat faces, and is fitted to no case, but wasn't built blind to any. Growth counted, self-limited or not, at any temperature that the paper tried, unless one foreign solid stayed favoured. The figures are rev-vdW-DF2's. Its new cases are too few for a pass. Of 6 processes that grew the metal, it grew it in 3, but all of those are just old cases with one more dose. In 6 that grew an oxide or a nitride, it grew no metal, but nothing else either. For 7 precursors, its temperatures of decomposition were a mean 219 K from the published ones (42% of the absolute temperature; +162 K with its sign), or 120 K (23%; +40 K) if their carbon can become graphite, against 85 K for guessing their median. Many of the published ones are only upper bounds, and one is disputed. On the old cases, which are no test of the changes, it grew the metal in 19 of the 24 that did (RPBE in 4, and rev-vdW-DF2 in 2 if every adsorbate crowds every other), and wrongly in 3 of the 11 that didn't. It was off by 78 K (16%; +58 K) in 18 lowest reported temperatures of growth, against 47 K for guessing, and by 267 K (50%; +255 K) in 8 of decomposition, or 126 K (24%; +37 K) with graphite, against 86 K. Temperatures outside 50 to 650 °C count as those ends, and without graphite 9 of the 15 precursors didn't decompose below 650 °C. Most of the processes that grew the metal burn the ligands of Ru, Rh or Ir, and none confirms the model's growth from a chloride, or of a silicide or an aluminide.", "Against the tabulated enthalpies of 26 whole reactions of 12 precursors (halides, carbonyls and RuO₄), for each molecule of precursor, the mean absolute error was 1.57 eV (47% of the mean size) in rev-vdW-DF2, 1.59 (47%) in r²SCAN+rVV10, 1.94 (57%) in optB88-vdW and 1.76 (52%) in RPBE. Every one was too far uphill in every method, so the methods' spread doesn't show this error. VASP repeated three of them in all but RPBE, and was a further 0.05 to 0.36 eV uphill (2% to 13% of the error). In rev-vdW-DF2, 93 differences between them of over 0.3 eV (5.1 on average) were 15% off, and 95% had the right sign. So rev-vdW-DF2 missed our pass mark (0.5 eV and 15%). For 3 that burn two precursors' ligands, the mean absolute error was 5.53 eV (8.9% of the mean size) in rev-vdW-DF2, 4.46 (7.1%) in r²SCAN+rVV10, 5.67 (9.1%) in optB88-vdW and 4.88 (7.8%) in RPBE. So rev-vdW-DF2 missed our pass mark (the same).", "Against 15 barriers of small molecules on Ru, Rh, Ir and NiAl, derived from measurements (three are those of functionals that match molecular beams, one of them RPBE), the mean absolute error was 0.41 eV (46% of the mean size) in rev-vdW-DF2, 0.50 (55%) in r²SCAN+rVV10, 0.35 (39%) in optB88-vdW and 0.16 (18%) in RPBE. On average rev-vdW-DF2 put the 7 from the gas 0.56 eV (77%) too low, the 5 splittings on the surface 0.29 eV (31%) too low and the 3 recombinations 0.28 eV (22%) too high. In rev-vdW-DF2, 29 differences between them of over 0.2 eV (0.87 on average) were 58% off, and 86% had the right sign. So rev-vdW-DF2 missed our pass mark (0.2 eV and 25%, with differences under 50% off and 85% right in sign). RPBE met it. Trends between faces are barely tested. No measured case had a halogen, a precursor or a large ligand, or was on Mo or a silicide.", "Against 9 binding energies of H, O and small molecules on Ru, Rh and Ir, derived from measurements, the mean absolute error was 0.33 eV (29% of the mean size) in rev-vdW-DF2, 0.49 (43%) in r²SCAN+rVV10, 0.33 (29%) in optB88-vdW and 0.29 (25%) in RPBE. In rev-vdW-DF2, all of them were too strong. RPBE's error is mostly that of NH₃ and two alkanes, which it binds too weakly or not at all. In rev-vdW-DF2, 7 differences between them of over 0.2 eV (0.61 on average) were 25% off, and 100% had the right sign. So rev-vdW-DF2 missed our pass mark (0.2 eV and 25%, with differences under 50% off and 85% right in sign). Trends between faces are barely tested. No measured case had a halogen, a precursor or a large ligand, or was on Mo or a compound."], "this_network": {"fragments": 23, "steps": {"with a saddle": 22, "with no saddle on their lowest proposed path": 1, "dropped, since a fragment of theirs falls apart by itself": 1}, "layers": 5}, "how_steps_are_given": "Each functional's list is the reaction energy and the barrier (electronic, in eV), and log10 of the rate constant per second at 200, 300 and 400 °C. All are for the bare face, and count from reactants that lie apart, so crowding changes them. A rate is the constant times each reactant's coverage, and a landing's is for one site at its dose's pressure. The bonds and the prefactor are rev-vdW-DF2's, and the prefactor goes with the electronic barrier at 300 °C. The lists of fastest steps rank only scissions, chosen transfers and desorption, and not additions or most other reverse steps, which may be faster.", "cycle": {"simulation": "rev-vdW-DF2's at 275 °C", "outcome": "unlimited growth", "its last cycle's balance for each Ir atom, to two figures, without traces but with side reactions, which an endless supply of gas can make huge": "IrCl(CO)3(g) + 120000 O3(g) → Ir(s) + 0.9 CO2(g) + 0.41 Cl2(g) + 2.1 CO(g) + 170000 O2(g) + 0.18 Cl(g)", "doubt": "For its gases to leave at 275 °C, the model's crowding has to weaken their binding: Cl2's by at least 1.7 eV. On a real face they may stay, or react in another way.", "route": "One closed route along that cycle's net flows, for one unit of Ir. Others run beside it, so its net reaction needn't be the balance. On balance this route takes up no O3.", "net": {"reaction": "IrCl(CO)3(g) → Ir(s) + 1/2 Cl2(g) + 3 CO(g)", "electronic energy, and free energy at 200, 300 and 400 °C with each gas at 1 bar, in eV": {"rev-vdW-DF2": [2.79, 1.04, 0.71, 0.38], "r²SCAN+rVV10": [2.98, 1.23, 0.9, 0.57], "optB88-vdW": [2.81, 1.06, 0.72, 0.4], "RPBE": [2.94, 1.19, 0.85, 0.53]}, "agreement": "The functionals agree on the sign at 300 °C, where they differ by up to 0.19 eV, or 24% of its mean size.", "by_other_methods": {"about": "Enthalpy at 298 K, partly from measurement. The gases and the solid's free atoms are in each method, in Gaussians, with rev-vdW-DF2's vibrations. The atoms condense by their elements' measured enthalpies of sublimation (CRC Handbook, 2000), and a compound forms from its elements in rev-vdW-DF2. It has no spin–orbit coupling, whose lowering of a heavy atom would put deposition further downhill. No rate or simulation uses it. Against the tabulated enthalpies of 12 reductions of gaseous halides and oxides by H₂, the mean absolute error was 0.46 eV (20% of the mean size) in ωB97M-V, 0.55 (23%) in ωB97M(2) and 0.35 (15%) in CCSD(T). So ωB97M-V missed our pass mark (0.5 eV and 15%). On the 26 reactions by which the slabs' methods were checked, the mean absolute error was 0.72 eV (21% of the mean size) in ωB97M-V, 0.85 (25%) in ωB97M(2) and 0.32 (9.4%) in CCSD(T). On the 3 that burn ligands, the mean absolute error was 1.68 eV (2.7% of the mean size) in ωB97M-V, 1.68 (2.7%) in ωB97M(2) and 0.32 (2.1%) in CCSD(T) (on the 1 that gave a value). No scored case had Rh or Ir.", "enthalpy_at_25_°C_eV": {"CCSD(T)": 2.27, "ωB97M-V": 2.01, "ωB97M(2)": 2.8}}}, "doses": [{"dose": "IrCl(CO)3", "sum": "IrCl(CO)3(g) → Ir(s) + 3 CO(g) + Cl*", "steps": [{"step": "IrCl(CO)3(g) → IrCl(CO)3*", "rev-vdW-DF2": [-3.33, 0.0, 3.7, 3.6, 3.6], "r²SCAN+rVV10": [-3.95, 0.0, 3.7, 3.6, 3.6], "optB88-vdW": [-3.24, 0.0, 3.7, 3.6, 3.6], "RPBE": [-1.56, 0.0, 3.7, 3.6, 3.6]}, {"step": "IrCl(CO)3* → IrCl(CO)2* + CO*, with no saddle by assumption", "note": "Many starts of IrCl(CO)3* fell apart as they relaxed on the learned potential PET-MAD, so the simulation lets it split and rejoin with no saddle, beside any path that has one. DFT didn't test that.", "reaction_energy_eV": {"rev-vdW-DF2": -0.59, "r²SCAN+rVV10": -0.6, "optB88-vdW": -0.61, "RPBE": -0.77}}, {"step": "IrCl(CO)2* → IrCl(CO)* + CO*", "rev-vdW-DF2": [-0.39, 0.41, 8.8, 9.6, 10.1], "r²SCAN+rVV10": [-0.48, 0.4, 9.0, 9.7, 10.2], "optB88-vdW": [-0.37, 0.41, 8.9, 9.6, 10.2], "RPBE": [-0.35, 0.41, 8.9, 9.6, 10.2], "bonds_at_the_saddle": "Ir–C 3.17 Å", "log10_prefactor": 13.2}, {"step": "IrCl(CO)* → IrCl* + CO*", "rev-vdW-DF2": [-0.28, 0.41, 9.0, 9.8, 10.3], "r²SCAN+rVV10": [-0.27, 0.46, 8.5, 9.4, 10.0], "optB88-vdW": [-0.31, 0.37, 9.4, 10.1, 10.6], "RPBE": [-0.58, 0.18, 11.5, 11.8, 12.0], "bonds_at_the_saddle": "Ir–C 2.63 Å", "log10_prefactor": 13.4}, {"step": "IrCl* → Ir* + Cl*", "rev-vdW-DF2": [0.87, 1.1, 0.7, 2.8, 4.2], "r²SCAN+rVV10": [0.85, 1.14, 0.4, 2.5, 4.0], "optB88-vdW": [0.91, 1.09, 0.9, 2.9, 4.3], "RPBE": [1.25, 1.41, -2.5, 0.1, 2.0], "bonds_at_the_saddle": "Ir–Cl 3.48 Å", "log10_prefactor": 12.5}, {"step": "CO* → CO(g)", "times": "3", "rev-vdW-DF2": [2.18, 2.18, -6.5, -2.7, 0.0], "r²SCAN+rVV10": [2.43, 2.43, -9.2, -4.8, -1.8], "optB88-vdW": [2.13, 2.13, -6.0, -2.3, 0.4], "RPBE": [1.8, 1.8, -2.5, 0.7, 2.9], "log10_prefactor": 16.5}, {"step": "Ir* → Ir(s)", "reaction_energy_eV": {"rev-vdW-DF2": -1.83, "r²SCAN+rVV10": -1.93, "optB88-vdW": -1.73, "RPBE": -1.72}}]}, {"dose": "O3", "sum": "Cl* → 1/2 Cl2(g)", "steps": [{"step": "2 Cl* → Cl2(g)", "times": "1/2", "note": "No minimum was found for Cl2*, whose pieces stand for it.", "rev-vdW-DF2": [3.61, 3.61, -22.0, -15.5, -10.9], "r²SCAN+rVV10": [4.18, 4.18, -28.1, -20.5, -15.2], "optB88-vdW": [3.5, 3.5, -20.9, -14.6, -10.1], "RPBE": [2.54, 2.54, -10.6, -6.1, -2.9], "log10_prefactor": 16.2}]}]}, "competing_reactions": {"fastest_steps_of_each_reactant_and_ligand": {"IrCl(CO)3*": [{"step": "IrCl(CO)3* → IrCl(CO)2* + CO*", "rev-vdW-DF2": [-0.59, 0.02, 12.4, 12.5, 12.5], "r²SCAN+rVV10": [-0.6, 0.02, 12.4, 12.4, 12.5], "optB88-vdW": [-0.61, 0.03, 12.4, 12.4, 12.4], "RPBE": [-0.77, 0.02, 12.4, 12.5, 12.5], "bonds_at_the_saddle": "Ir–C 2.74 Å", "log10_prefactor": 12.7}, {"step": "IrCl(CO)3* → Ir(CO)3* + Cl*", "rev-vdW-DF2": [-0.18, 0.13, 11.3, 11.5, 11.7], "r²SCAN+rVV10": [-0.14, 0.19, 10.6, 11.0, 11.2], "optB88-vdW": [-0.15, 0.15, 11.1, 11.3, 11.5], "RPBE": [-0.35, 0.11, 11.5, 11.7, 11.8], "bonds_at_the_saddle": "Ir–Cl 2.79 Å", "log10_prefactor": 12.7}, {"step": "IrCl(CO)3* + O* → IrCl(CO)2* + CO2*", "note": "Its top is the highest of several saddles.", "rev-vdW-DF2": [0.21, 1.19, 0.1, 2.3, 3.8], "r²SCAN+rVV10": [0.39, 1.29, -1.0, 1.4, 3.1], "optB88-vdW": [0.14, 1.19, 0.1, 2.3, 3.8], "RPBE": [-0.42, 1.26, -0.7, 1.7, 3.3], "bonds_at_the_saddle": "Ir–C 2.56 Å, C–O 1.89 Å", "log10_prefactor": 12.8}, {"step": "IrCl(CO)3* → IrCl(CO)3(g)", "rev-vdW-DF2": [3.33, 3.33, -16.6, -10.5, -6.3], "r²SCAN+rVV10": [3.95, 3.95, -23.2, -16.0, -11.0], "optB88-vdW": [3.24, 3.24, -15.6, -9.7, -5.6], "RPBE": [1.56, 1.56, 2.3, 5.0, 6.9], "log10_prefactor": 18.7}], "O3*": [{"step": "O3* → O2* + O*", "note": "Its lowest proposed path had no saddle. Any further barrier is the height of a pose on that path over the lowest one.", "rev-vdW-DF2": [-2.21, 0.0, 12.6, 12.5, 12.5], "r²SCAN+rVV10": [-2.34, 0.0, 12.9, 12.9, 12.8], "optB88-vdW": [-2.23, 0.0, 12.8, 12.8, 12.7], "RPBE": [-2.12, 0.04, 12.0, 12.1, 12.1], "log10_prefactor": 12.5}, {"step": "O3* → O3(g)", "rev-vdW-DF2": [2.67, 2.67, -11.4, -6.6, -3.2], "r²SCAN+rVV10": [3.07, 3.07, -15.6, -10.0, -6.2], "optB88-vdW": [2.73, 2.73, -12.0, -7.1, -3.6], "RPBE": [1.75, 1.75, -1.5, 1.6, 3.7], "log10_prefactor": 16.9}], "CO*": [{"step": "CO* → CO(g)", "values": "as above"}, {"step": "CO* → C* + O*", "rev-vdW-DF2": [1.25, 3.12, -20.5, -14.8, -10.8], "r²SCAN+rVV10": [1.18, 3.24, -21.8, -15.9, -11.8], "optB88-vdW": [1.36, 3.23, -21.7, -15.8, -11.7], "RPBE": [1.66, 3.49, -24.5, -18.1, -13.6], "bonds_at_the_saddle": "C–O 1.82 Å", "log10_prefactor": 12.6}]}, "the_precursor_alone": {"about": "One dose and purge of the precursor on the clean face at 400 °C, in rev-vdW-DF2's simulation.", "gases_given_off_less_taken_up_per_nm2": {"CO(g)": 6700, "IrCl(CO)3(g)": -2200, "Cl2(g)": 1100, "Cl(g)": 0.019}, "left_on_each_nm2": {"Cl*": 7.8}, "doubt": "For its gases to leave at 400 °C, the model's crowding has to weaken their binding: Cl2's by at least 1.3 eV. On a real face they may stay, or react in another way.", "one_of_its_routes": "IrCl(CO)3(g) → Ir(s) + 1/2 Cl2(g) + 3 CO(g)", "steps": [{"step": "IrCl(CO)3(g) → IrCl(CO)3*", "values": "as above"}, {"step": "IrCl(CO)3* → IrCl(CO)2* + CO*, with no saddle by assumption", "values": "as above"}, {"step": "IrCl(CO)2* → IrCl(CO)* + CO*", "values": "as above"}, {"step": "IrCl(CO)* → IrCl* + CO*", "values": "as above"}, {"step": "IrCl* → Ir* + Cl*", "values": "as above"}, {"step": "CO* → CO(g)", "times": "3", "values": "as above"}, {"step": "2 Cl* → Cl2(g)", "times": "1/2", "values": "as above"}, {"step": "Ir* → Ir(s)", "values": "as above"}]}, "by_thermodynamics": {"about": "Each reactant's most favourable overall reaction by itself or with the film, whatever its rate, among the calculated solids and this network's gases, by rev-vdW-DF2's free energy at 300 °C.", "IrCl(CO)3": {"reaction": "IrCl(CO)3(g) → Ir(s) + 3/2 C(s) + 3/2 CO2(g) + 1/2 Cl2(g)", "electronic energy, and free energy at 200, 300 and 400 °C with each gas at 1 bar, in eV": {"rev-vdW-DF2": [-1.01, -1.26, -1.31, -1.36], "r²SCAN+rVV10": [-1.0, -1.25, -1.3, -1.35], "optB88-vdW": [-0.83, -1.08, -1.13, -1.18], "RPBE": [-0.26, -0.51, -0.56, -0.61]}, "agreement": "The functionals agree on the sign at 300 °C, where they differ by up to 0.75 eV, or 70% of its mean size."}, "O3": {"reaction": "3/2 Ir(s) + O3(g) → 3/2 IrO2(s)", "electronic energy, and free energy at 200, 300 and 400 °C with each gas at 1 bar, in eV": {"rev-vdW-DF2": [-5.52, -4.38, -4.16, -3.93], "r²SCAN+rVV10": [-6.27, -5.12, -4.9, -4.68], "optB88-vdW": [-5.96, -4.81, -4.59, -4.37], "RPBE": [-4.19, -3.04, -2.82, -2.6]}, "agreement": "The functionals agree on the sign at 300 °C, where they differ by up to 2.08 eV, or 51% of its mean size."}}, "decomposition_in_the_gas": {"method": "Single points in Gaussian bases in our DFT code, on PBE0-D3(BJ) structures, for the single steps that a search with the learned potential OrbMol-v2 found likeliest. Saddles have transition-state theory's rates, and bonds that break without one a ceiling, from rejoining at every collision. The rates are for 10 Pa of the vapour in 100 Pa of N2, and are forward ones alone, so less is lost where the products rejoin. Surfaces, chains and routes of several steps aren't counted, and can be far faster. Against 5 measured rates of silanes' and aluminium alkyls' eliminations at high pressure, the rates were off by a mean factor of 18.1 in ωB97M-V, 19.8 in PBE0-D3(BJ) and 86.0 in r²SCAN-D4. As free-energy barriers, in ωB97M-V, 8 differences between them of over 0.2 eV (0.68 on average) were 29% off, and 100% had the right sign. So ωB97M-V missed our pass mark (tenfold, with differences under 50% off and 85% right in sign). No transition metal's rate was checked, nor the slowing at low pressure. These rates aren't in the simulation.", "IrCl(CO)3": {"fastest_at_400_°C": "IrCl(CO)3 → IrCl(CO)2 + CO", "log10 of a ceiling on the calculated channels' forward rate per second at 200, 300 and 400 °C": {"ωB97M-V": [0.7, 2.7, 3.9], "PBE0-D3(BJ)": [-0.1, 2.1, 3.5], "r²SCAN-D4": [0.0, 2.2, 3.6], "ωB97M(2)": [0.2, 2.4, 3.7], "CCSD(T)": [1.0, 2.9, 4.1]}}, "O3": {"fastest_at_400_°C": "O3 → O2 + O", "log10 of a ceiling on the calculated channels' forward rate per second at 200, 300 and 400 °C": {"ωB97M-V": [0.5, 1.8, 2.7], "PBE0-D3(BJ)": [0.5, 1.8, 2.7], "r²SCAN-D4": [-1.4, 0.2, 1.4], "ωB97M(2)": [0.3, 1.6, 2.5], "CCSD(T)": [-1.6, 0.1, 1.3]}}}}, "simulated_growth": {"about": "Simulated every 25 °C. Growth is the metal's atoms a nm² in the last cycle, and counts from 0.15. It's unlimited, as in chemical vapour deposition, if it's over 30 or if a dose of the precursor by itself still deposits over a quarter as much after 200 to 1,900 s of it, on the shared steps, which lack any traps or routes that this cycle's add. That deposit may then still be changing, by tenfold or more. What one reactant deposits otherwise is named at about that share, and etching is a net loss of the metal. Such rates assume an endless supply of gas. Self-limited growth needn't be saturated, since the cycle may clear the residues that stop a reactant by itself. A window is where growth is self-limited, the metal's share of the deposit is within 9 at.% of the film's, the precursor doesn't go on depositing with its residues, and no foreign solid is named. One is named only if it's favoured at the end of every dose (in unlimited growth, of the precursor's), among the elements and the incomplete set of compounds, nearly all binary, that were calculated. The face also has to hold over one atom a nm² of each of its foreign elements, even if only in whole ligands, so a solid may be favoured within a window too. Of several, the one that gains most for each of its atoms is named, though another may be more stable. All four functionals put every checked deposition from a halide, a carbonyl or RuO4 too far uphill, by about half of its enthalpy's mean size, so a lack of growth, or etching, may be false even where they agree.", "doubt": "The precursor's carbon has no sink in the model's main runs, so any that stays shuts the face, and limits the growth by assumption. A lack of deposition by the precursor alone, or a window's upper end, is therefore no sign that it's stable. In the other limit, if its carbon can also become graphite with no barrier, which may be too easy, the precursor alone first goes on depositing at 200 °C in rev-vdW-DF2. Only bare C atoms and chains become graphite, so any other fragments can jam the face, and delay that by over 100 K. IrCl3 (which is assumed to be as volatile as IrI3) or IrO2 or IrO3 leaves as fast as its vapour pressure in the model allows at 325 to 350 and 425 to 650 °C in rev-vdW-DF2; 500 to 650 °C in r²SCAN+rVV10; 325 to 650 °C in optB88-vdW. That rate is an upper bound, and the pressure can be several powers of ten off, so any etching, onset or end of growth there is unsure. Up to 400 °C the film is etched as IrO3 in only some functionals (50 and 200 to 400 °C in RPBE), so that may be their error. At 50 °C that gas's vapour pressure is about 1e-21 Pa in rev-vdW-DF2, 1e-30 Pa in r²SCAN+rVV10, 1e-22 Pa in optB88-vdW and 1e2 Pa in RPBE. At 225 °C in r²SCAN+rVV10 the face grows under a layer of IrCl3*, whose volatility is assumed and whose size is rough, so that growth may be false. Near or below the simulated amounts of O*, DFT's layers rebuild the face or react, so their saturation is unsure, and a real face may go on reacting.", "rev-vdW-DF2": {"outcomes": {"50 to 250 °C": "no growth of Ir, with solid IrO2 favoured", "275 to 650 °C": "unlimited growth"}, "°C": [100, 150, 200, 250, 300, 350, 400], "Ir in a cycle": [0, 0, 0, 0, 46, 350, 2200], "Ir from the precursor alone, with no sink for its carbon": [0.019, 0, 0.16, 3.2, 39, 340, 2200], "Ir from the precursor alone, if its residues can form solids, and its carbon graphite, with no barrier": [0.019, 0, 0.16, 3.2, 39, 340, 2200], "still_changing_in_the_last_cycle": "125 °C", "C left in broken ligands by its first dose": [0, 0, 0, 0, 0, 0, 0], "at_250_°C_where_the_cycles_give_no_growth": {"left_on_each_nm2": {"O*": 11, "IrO3*": 0.054}, "most_limiting_step": "2 O* → O2*, in the dose and purge of O3. Its barrier on the bare face is 2.50 eV. Made ten times faster both ways, it raises the growth a few cycles later from -0.00062 to 12, the most of 6 tried that pile up no residue. Over the last 20 of 200 more cycles the mean growth is 12 with that haste, and -0.00062 without."}}, "r²SCAN+rVV10": {"outcomes": {"50 to 200 °C": "no growth of Ir, with solid IrO2 favoured", "225 °C": "self-limited growth", "250 to 350 °C": "no growth of Ir, with solid IrO2 favoured", "375 to 650 °C": "unlimited growth"}, "°C": [100, 150, 200, 250, 300, 350, 400], "Ir in a cycle": [0, 0, 0, 0, 0, 0.06, 200], "Ir from the precursor alone, with no sink for its carbon": [0.021, 0, 0.0072, 0.16, 2.5, 26, 190], "Ir from the precursor alone, if its residues can form solids, and its carbon graphite, with no barrier": [0.021, 0, 0.0072, 0.16, 2.5, 26, 190], "still_changing_in_the_last_cycle": "175 °C", "earlier_cycles_that_did_grow_where_the_last_doesn't,_if_ten_or_more": {"200 °C": 11}, "C left in broken ligands by its first dose": [0, 0, 0, 0, 0, 0, 0], "at_200_°C_where_the_cycles_give_no_growth": {"left_on_each_nm2": {"O*": 15}, "most_limiting_step": "None was confirmed. Making 2 O* → O2* ten times faster both ways raises the growth a few cycles later from 1e-08 to 1.6e-07, the most of 7 tried that pile up no residue, but that gain fades. Over the last 20 of 200 more cycles the mean growth is 2.2e-08 with that haste, and 9.9e-09 without. No other step was followed so long."}}, "optB88-vdW": {"outcomes": {"50 to 250 °C": "no growth of Ir, with solid IrO2 favoured", "275 to 650 °C": "unlimited growth"}, "°C": [100, 150, 200, 250, 300, 350, 400], "Ir in a cycle": [0, 0, 0, 0, 41, 310, 2000], "Ir from the precursor alone, with no sink for its carbon": [0.029, 0, 0.14, 2.8, 34, 300, 2000], "Ir from the precursor alone, if its residues can form solids, and its carbon graphite, with no barrier": [0.029, 0, 0.14, 2.8, 34, 300, 2000], "C left in broken ligands by its first dose": [0, 0, 0, 0, 0, 0, 0], "at_250_°C_where_the_cycles_give_no_growth": {"left_on_each_nm2": {"O*": 8.5, "IrO3*": 0.92}, "most_limiting_step": "2 O* → O2*, in the dose and purge of O3. Its barrier on the bare face is 2.47 eV. Made ten times faster both ways, it raises the growth a few cycles later from -0.00013 to 12, the most of 6 tried that pile up no residue. Over the last 20 of 200 more cycles the mean growth is 12 with that haste, and -0.00013 without."}}, "RPBE": {"outcomes": {"50 to 75 °C": "etching, with solid IrO2 favoured", "100 to 175 °C": "no growth of Ir", "200 to 650 °C": "etching"}, "°C": [100, 150, 200, 250, 300, 350, 400], "Ir in a cycle": [0, -0.033, -0.16, -5500000, -5300000, -5100000, -4900000], "Ir from the precursor alone, with no sink for its carbon": [0, 0, 0.13, 2.8, 19, 120, 700], "Ir from the precursor alone, if its residues can form solids, and its carbon graphite, with no barrier": [0, 0, 0.13, 2.8, 19, 120, 700], "C left in broken ligands by its first dose": [0, 0, 0, 0, 0, 0, 0], "at_175_°C_where_the_cycles_give_no_growth": {"left_on_each_nm2": {"IrCl*": 5.5, "O*": 0.068}, "most_limiting_step": "IrCl* → Ir* + Cl*, in the dose and purge of O3. Its barrier on the bare face is 1.41 eV. Made ten times faster both ways, it raises the growth a few cycles later from -0.016 to 0.14, the most of 19 tried that pile up no residue. Over the last 20 of 200 more cycles the mean growth is 0.14 with that haste, and -0.016 without. It makes a bare adatom, which real growth may not need."}}, "rev-vdW-DF2, if every adsorbate crowds every other": {"50 to 250 °C": "no growth of Ir, with solid IrO2 favoured", "275 to 650 °C": "unlimited growth"}, "rev-vdW-DF2, if a metal atom can join or leave the film with one halogen, as at a kink": {"50 to 250 °C": "no growth of Ir, with solid IrO2 favoured", "275 to 650 °C": "unlimited growth"}}, "one_simulated_cycle": {"about": "Cycle 3 of rev-vdW-DF2's simulation at 275 °C, on each nm². Only the largest amounts are given.", "doses": [{"dose": "IrCl(CO)3", "gases_given_off_less_taken_up": {"CO(g)": 24, "IrCl(CO)3(g)": -12, "CO2(g)": 10, "Cl2(g)": 1.4, "O2(g)": 0.071}, "left_after_its_purge": {"Cl*": 4.8, "IrCl3*": 1.3}}, {"dose": "O3", "gases_given_off_less_taken_up": {"O2(g)": 2000000, "O3(g)": -1300000, "Cl2(g)": 3.3, "Cl(g)": 2.1}, "left_after_its_purge": {"O*": 10}}]}, "simulated_window_up_to_400_°C": {"rev-vdW-DF2": "none", "r²SCAN+rVV10": "225 °C", "optB88-vdW": "none", "RPBE": "none", "agreement": "The functionals disagree on whether there is one.", "rev-vdW-DF2, if every adsorbate crowds every other": "none", "rev-vdW-DF2, if a metal atom can join or leave the film with one halogen, as at a kink": "none", "what the precursor's own deposition leaves of each window if its carbon can also become graphite with no barrier": {"r²SCAN+rVV10": "225 °C"}, "solids_within_a_cycle": "At 275 °C rev-vdW-DF2 favours solid IrO2 after O3, by 1.02 eV an atom. The model keeps such atoms on top, for another dose to remove, so a real film may be less pure, or that solid."}}